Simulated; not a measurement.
{"formula": "Pu2Ir3Al", "space_group": "R-3m", "property": "relaxed structure and formation energy", "method": {"name": "r²SCAN", "program": "dft", "known_error": "On compounds of Pa to Cm in our tests, with or without rVV10, it missed over 50 measured formation enthalpies by 0.07 to 0.08 eV per atom and 147 volumes by 2.2% on average."}, "notes": ["A learned potential took the relaxation's first steps, and DFT finished it. No distortion of lower symmetry was looked for, except any that an order of spins or orbitals brings, so the crystal may be unstable against one.", "The values with spin–orbit coupling rest on a further run, with no atom moved and the spins started along c. All the others leave it out. With Pa to Cm we haven't tested the coupling's effect on the formation energy against measurement, and it can differ much between functionals and between programs.", "The hull is built from a list of measured and predicted phases of these elements, in the same method. Most of those were relaxed by a learned potential and then loosely by DFT, which in a few left the potential's cell as it was.", "In our tests the cohesive energies of 22 transition metals missed by 0.4 eV per atom on average, and a compound carries its elements' errors in proportion.", "In our tests the cohesive energies of Th to Cm missed by up to 1 eV per atom.", "The density takes Pu's mass number as 244.", "The states at the Fermi level are averaged over about 0.1 eV.", "Our list of phases has no other structure of this formula, so none was compared.", "A partly filled 5f shell has several states in r²SCAN, and a calculation can end in one that is up to 0.1 eV per atom above the lowest, with another gap and another ranking of the magnetic orders. In our tests, r²SCAN's volumes for metals with moments on plutonium ran from 6% too small to 10% too large.", "The moments on plutonium are the spins alone, without the orbital moment, which opposes the spin and is usually as large or larger. The real moments on plutonium, and their order, may be quite different, and in many such metals they vanish. With five 5f electrons plutonium's real moment is about 1 μB at most, and with six it is zero, so a larger spin here doesn't mean a larger real moment.", "Plutonium has no stable isotope, so this crystal is radioactive.", "DFT can miss strong correlation in the 5f bands of plutonium, so the real states at the Fermi level may be quite different.", "r²SCAN can give a metal moments that are too large, or that the real one lacks, and can choose the wrong order."], "caution": "Some of these results are doubtful; see the notes after them.", "structure": {"cell": {"a": 5.623, "c": 11.708}, "sites": [["Pu", "6c", 0, 0, 0.3786], ["Ir", "9d", 0.5, 0, 0.5], ["Al", "3a", 0, 0, 0]], "relaxed_in": "r²SCAN", "before_relaxation": {"source": "a guess, made by putting other elements into another crystal's structure, and relaxing or resizing it with learned potentials", "space_group": "R-3m", "cell": {"a": 5.589, "c": 11.823}, "sites": [["Pu", "6c", 0, 0, 0.3763], ["Ir", "9d", 0.5, 0, 0.5], ["Al", "3a", 0, 0, 0]]}}, "values": {"formation_energy_eV_per_atom": -0.86, "energy_above_hull_meV_per_atom": 0, "cohesive_energy_eV_per_atom": 6.1, "band_gap_eV": 0.0, "states_at_fermi_level_per_eV_per_atom": 0.92, "unenhanced_sommerfeld_coefficient_mJ_per_K2_per_mol_of_atoms": 2.18, "density_g_per_cm3": 16.97, "volume_Å3_per_atom": 17.81, "magnetic_order": "antiferromagnetic", "kind_of_order_is_decided_in_this_method": true, "net_moment_μB_per_formula_unit": 0.0, "formation_energy_with_spin_orbit_eV_per_atom": -0.888, "band_gap_with_spin_orbit_eV": 0.0, "states_at_fermi_level_with_spin_orbit_per_eV_per_atom": 0.89, "dimensions_of_bonding": 3, "is_polar": false, "nearest_neighbours_Å": {"Ir–Al": 2.54, "Pu–Pu": 2.84}, "neighbours": {"Pu": "4 Pu (1 at 2.84 and 3 at 3.41 Å), 9 Ir (3 at 2.97 and 6 at 3.15 Å) and 3 Al at 3.29 Å", "Ir": "2 Al at 2.54 Å (180° apart), 4 Ir at 2.81 Å and 6 Pu (2 at 2.97 and 4 at 3.15 Å) [icosahedron]", "Al": "6 Ir at 2.54 Å and 6 Pu at 3.29 Å [icosahedron]"}, "lowest_mixture_of_other_formulas": [{"formula": "Pu5Ir4", "space_group": "Pnma", "share_of_atoms": 0.5, "formation_energy_eV_per_atom": -0.669, "structure_is_from": "the Materials Project"}, {"formula": "IrAl", "space_group": "Pm-3m", "share_of_atoms": 0.333, "formation_energy_eV_per_atom": -1.037, "structure_is_from": "the Materials Project"}, {"formula": "PuIr2", "space_group": "Fd-3m", "share_of_atoms": 0.167, "formation_energy_eV_per_atom": -0.699}], "energy_above_that_mixture_meV_per_atom": -63}, "notes_on_the_results": {"notes": ["The formation energy is relative to distorted δ-Pu (not its usual form, antiferromagnetic in r²SCAN, unlike the real metal), fcc Ir and fcc Al.", "The relaxed crystal is itself among the listed phases, one built by analogy with a form of U₂Ir₃Al.", "In its magnetic order, a distortion strains the crystal by up to 1.0% and shifts atoms by up to 0.03 Å, which is averaged out in the structure that is given."]}, "run_times": {"relaxation_and_ground_state": ["The learned potential PET-OMat, first guess at the structure, which DFT may not use (6 atoms): 7 s on 4 vCPUs (Intel Xeon).", "r²SCAN single point, 8 runs (spin-polarised): from 17 s (6 atoms, 80 k-points) to 64 s (6 atoms, 7×7×7 k-mesh, light settings) on 4 vCPUs (Intel Xeon), summing to 4.9 min.", "r²SCAN single point, 12 runs (spin-polarised): from 14 s (12 atoms, 216 k-points, light settings) to 4.0 min (24 atoms, 108 k-points, light settings) on 16 vCPUs, summing to 17 min.", "r²SCAN relaxation, 4 runs (spin-polarised): from 50 s (6 atoms, 500 k-points, 7 steps) to 3.3 min (12 atoms, 200 k-points, 8 steps) on 16 vCPUs, summing to 10 min.", "r²SCAN single point with band energies (12 atoms, 500 k-points, bands at 321 k-points, spin-polarised): 1.8 min on 16 vCPUs (AMD EPYC).", "r²SCAN single point with density of states (12 atoms, 90 k-points, 720-point k-mesh for the density of states, spin-polarised): 82 s on 16 vCPUs (Intel Xeon).", "r²SCAN+SOC single point with density of states (12 atoms, 90 k-points, 720-point k-mesh for the density of states): 21 min on 16 vCPUs (Intel Xeon).", "Together these used 14 vCPU-hours."]}}